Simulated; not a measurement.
{"formula": "Mg6ZnSb", "space_group": "Amm2", "property": "orbital make-up of the electronic states", "method": {"name": "r²SCAN, with Löwdin's projections of the states", "program": "our DFT code", "known_error": "In our tests on 61 crystals, our DFT code and VASP agreed within 0.05 eV on a centre and 1 point on a share nine times in ten, but another choice of orbitals often changes a share by 10 to 60% of itself, and typically moves a centre by 0.1 eV, or by 0.3 for an early metal's d and 0.7 for a metal's p."}, "notes": ["Our DFT code projects the states on free atoms' orbitals, made orthogonal by Löwdin's method, and our own script averages over energy, so counts and shares are approximate.", "A shell's centre is the mean energy of the middle 80% of its filled states, over all its element's atoms, and its marks are the means around their 10% and 90% points. Its count includes its share of the bonds, so a formally empty shell has one too.", "In our tests against measurement (in arXiv:1505.05245 and arXiv:2007.11150), r²SCAN put the d states of Zn and Cd 1.6 to 3.2 eV too high.", "Energies are from the Fermi level, and states are counted down to −17 eV. A shell may have gaps between its marks, so its centre is a mean and needn't be a level. Weight in a distant band can pull a mark far out, and the centre too.", "Densities of states are of both spins, and are converged to about 5%, except beside narrow peaks and in dips. Those at the Fermi level are averaged over about 0.1 eV, so beside a steep edge they take in its tail.", "These states are calculated without spin–orbit coupling, which would split Sb 5p."], "caution": "Some of these results are doubtful; see the notes after them.", "values": {"filled_shells": {"Zn 3d": {"electrons_per_atom": 10.0, "centre_eV": -7.5, "lower_mark_eV": -7.5, "upper_mark_eV": -7.5}, "Sb 5s": {"electrons_per_atom": 1.9, "centre_eV": -9.75, "lower_mark_eV": -10.5, "upper_mark_eV": -4.4}, "Sb 5p": {"electrons_per_atom": 4.7, "centre_eV": -3.4, "lower_mark_eV": -5.7, "upper_mark_eV": -0.9}}, "states_at_the_fermi_level_per_eV_per_atom": 0.31, "mean_states_per_eV_per_atom_in_ranges_from_the_fermi_level": {"−1.5 to 0 eV": 0.36, "−0.3 to 0 eV": 0.33, "0 to 0.3 eV": 0.27, "0 to 1.5 eV": 0.39}, "shares_at_the_fermi_level_percent": {"Sb 5p": 10, "Sb 5s": 1, "the rest": 89}, "states_at_the_fermi_level_per_eV_per_atom_of_its_element": {"Zn 3d": 0.004, "Sb 5s": 0.013, "Sb 5p": 0.24}}, "structure": {"cell": {"a": 5.147, "b": 6.131, "c": 10.945}, "sites": [["Mg", "2a", 0, 0, 0], ["Mg", "2b", 0.5, 0, 0.1711], ["Mg", "4d", 0, 0.2508, 0.2463], ["Mg", "4e", 0.5, 0.243, 0.4277], ["Zn", "2a", 0, 0, 0.4662], ["Sb", "2b", 0.5, 0, 0.678]], "relaxed_in": "r²SCAN", "starting_structure": "a calculated one from the Alexandria database"}, "ground_state": {"method": "r²SCAN", "program": "our DFT code", "energy_above_hull_meV_per_atom": 141, "magnetic_order": "none"}, "notes_on_the_results": {"notes": ["Within 1.5 eV of the Fermi level the density of states, per eV and atom and averaged over about 0.1 eV, is highest (0.47) at +0.55 eV. Within 1.5 eV of the Fermi level it is lowest (0.27) at +0.15 eV.", "The rest of the states lies in shells that aren't named, such as most elements' outer s, or in no orbital, as between the atoms. At the Fermi level it is so large that the named shells are a poor description. Most metals' empty p shells aren't projected on, so their neighbours' counts and shares take in part of that weight.", "The remaining notes are on the crystal's structure and ground state.", "Learned potentials relaxed some other structures of this formula and put them higher, and DFT didn't calculate them, so one may still be lower."]}, "run_times": {"this_property": ["Our DFT code, r²SCAN single point with density of states (8 atoms, 7×7×7 k-mesh, 1,872-point k-mesh for the density of states): 20 s on 16 vCPUs (AMD EPYC)."]}}